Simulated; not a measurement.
{"molecule": "N(OH)", "what": "The cross section and rate for the ionisation of hydroxonitrogen by electrons, with its polarisability, in the gas", "formula": "HNO", "ligands": {"OH": "hydroxo"}, "about": "Each species is calculated as one molecule in vacuum, in its lowest form found. Molecules are chosen to fill series, and some have never been made.", "series": ["The ions of M(OH), in the gas", "The ions of NX, in the gas"], "method": {"structure": "The lowest form found of the neutral, a triplet, from starts that the learned potential OrbMol-v2 proposed. It was relaxed in ωB97X-D3(BJ), in PySCF.", "cross_section": "The binary-encounter-Bethe (BEB) model of Kim and Rudd (Phys. Rev. A 50, 3954), a formula with no fitted constant, on the binding and kinetic energies of Hartree–Fock orbitals from PySCF 2.15.1. Those are in def2-TZVP. The level with the largest share (99%) of the orbital that ωB97X-D3(BJ)'s ion lacks is moved to ωB97M-V's vertical ionisation energy, as is any that lies above that, and the others keep Hartree–Fock's energies, which are often too deep. The rates depend strongly on those levels, so they're rougher than the peak. It's the total over all the ions that a collision gives, but leaves out excitation followed by autoionisation. Orbitals of like energies are listed together.", "on_G₀W₀'s_levels": "The same sum, on ωB97X-D3(BJ)'s orbitals in that basis, with their binding energies from PySCF's G₀W₀ (density-fitted, by analytic continuation), and with no level moved. Each estimates a band of the photoelectron spectrum, without spin–orbit coupling, though beyond about 20 eV a real band often breaks up into satellites. Levels that DFT puts deeper than 40 eV only keep DFT's energies, and are marked so. A level's make-up is Löwdin's, in the free atoms' orbitals. Each spin has levels of its own, which only roughly stand for the ion's multiplets.", "dipole_and_polarisability": "ωB97M-V without its VV10 term, in PySCF, with all electrons in x2c-TZVPPall and diffuse functions. The polarisability is the electronic part alone, from the dipole in small static fields."}, "checks_against_measurements": ["On 13 measured peak cross sections of main-group molecules (etchants, CO2 and halides of Si, Ga, Ge and Sn), BEB on Hartree–Fock's levels is off by a mean of 1.54 Å² (20.6%), and it misses the limits that were set beforehand (20% in values, 50% in their differences, and 85% of those with the right sign). Its mean signed error is -9.8%, and its largest is 3.71 Å². Its differences between related molecules are 38% off, and 10 of the 11 that are clearly not zero have the right sign. On those 13, BEB on G₀W₀'s levels is off by 22.7%, and misses the limits too. On 7 more (alcohols, oxides of nitrogen and C2H2), which are too few to judge, the two are off by 12.5% and 20.6%, or 16.1% and 19.5% with a rough value for SiMe4.", "The rates, and the cross sections away from the peak, aren't checked.", "On 240 measured photoelectron bands up to 20 eV, of 50 small closed-shell molecules with no metal (matched in order), G₀W₀ is off by a mean of 0.24 eV (1.6%) and at most 1.0 eV, which passes the limit of 3% that was set beforehand. On 58 measured first bands of closed shells, many with heavy atoms, G₀W₀ is off by a mean of 0.15 eV (1.3%) and at most 0.5 eV, which passes the limit of 3% that was set beforehand. Radicals' aren't checked.", "On 16 measured polarisabilities (of hydrides, halides, three metallocenes and OsO4), ωB97M-V is off by a mean of 0.31 Å³ (3.6%), which passes the limit of 6% that was set beforehand, as do its trends. It had no case like this one, so this counts as unchecked."], "vertical_ionisation_energy_eV": {"ωB97M-V": 10.43, "PBE0-D3(BJ)": 10.59, "r²SCAN-D4": 10.54, "B2GP-PLYP-D3(BJ)": 10.5, "CCSD(T)": 10.28}, "Hartree–Fock_orbitals_[binding_eV,kinetic_eV,electrons]": [[12.2, 67.1, 1, "moved to the ionisation energy"], [13.4, 61.1, 1], [15.3, 56.7, 2], [17.3, 59.0, 1], [18.2, 57.6, 1], [19.0, 55.0, 1], [20.7, 54.0, 1], [24.4, 60.4, 1], [29.1, 69.6, 1], [39.5, 71.0, 1], [41.1, 70.0, 1], [425.6, 602.3, 2], [561.6, 794.4, 2]], "BEB_cross_section_Å²": {"12 eV": 0.0576, "15 eV": 0.202, "20 eV": 0.683, "30 eV": 1.69, "50 eV": 2.77, "70 eV": 3.17, "100 eV": 3.3, "200 eV": 2.88, "500 eV": 1.82, "1000 eV": 1.13}, "its_peak": {"eV": 98, "Å²": 3.3}, "BEB_rate_coefficient_for_Maxwellian_electrons_m³_per_s": {"kT = 2 eV": {"value": 3.5e-17, "with_the_methods'_highest_and_lowest_ionisation_energies": [3.2e-17, 3.8e-17]}, "kT = 3 eV": {"value": 3.3e-16, "with_the_methods'_highest_and_lowest_ionisation_energies": [3.2e-16, 3.5e-16]}, "kT = 5 eV": {"value": 2.6e-15, "with_the_methods'_highest_and_lowest_ionisation_energies": [2.5e-15, 2.7e-15]}, "kT = 10 eV": {"value": 1.7e-14, "with_the_methods'_highest_and_lowest_ionisation_energies": [1.6e-14, 1.7e-14]}}, "on_G₀W₀'s_levels": {"G₀W₀_levels_[binding_eV,kinetic_eV,electrons,make-up]": [[10.5, 65.6, 1, "65% N 2p, 35% O 2p"], [11.7, 59.4, 1, "78% N 2p"], [14.6, 59.0, 1, "35% N 2p, 33% O 2p"], [14.8, 56.7, 1, "81% O 2p"], [16.3, 60.9, 1, "39% O 2p, 37% N 2p"], [16.6, 56.2, 1, "65% O 2p, 34% N 2p"], [17.4, 60.0, 1, "58% O 2p"], [18.9, 58.3, 1, "51% O 2p, 22% N 2p"], [23.4, 62.5, 1, "47% O 2p, 33% N 2s"], [25.1, 67.4, 1, "43% N 2s, 34% O 2p"], [34.9, 71.6, 1, "61% O 2s"], [35.9, 71.6, 1, "57% O 2s"], [394.1, 601.6, 2, "100% N 1s", "DFT's"], [525.4, 793.8, 2, "100% O 1s", "DFT's"]], "BEB_cross_section_Å²": {"12 eV": 0.0652, "15 eV": 0.282, "20 eV": 0.897, "30 eV": 2.02, "50 eV": 3.17, "70 eV": 3.58, "100 eV": 3.68, "200 eV": 3.17, "500 eV": 1.99, "1000 eV": 1.24}, "its_peak": {"eV": 94, "Å²": 3.69}, "BEB_rate_coefficient_for_Maxwellian_electrons_m³_per_s": {"kT = 2 eV": 4.6e-17, "kT = 3 eV": 4.3e-16, "kT = 5 eV": 3.3e-15, "kT = 10 eV": 2e-14}, "agreement": "Its first level, at 10.47 eV, is within 1% of ωB97M-V's vertical ionisation energy. Its peak is 12% above that on Hartree–Fock's levels, and its rate at kT = 3 eV is 30% above theirs."}, "in_ωB97M-V": {"dipole_moment_D": 2.2, "mean_polarisability_Å³": 2.2}, "atoms_in_ωB97X-D3(BJ)_Å": "N 0.000 0.000 0.000; O -0.610 0.178 -1.152; H -0.098 0.812 -1.684", "run_times": ["ωB97X-D3(BJ) relaxations of a neutral species, with its vibrations, and its single points in four functionals and with spin–orbit coupling, and its ions at that structure, its Hartree–Fock orbitals and its dipole in small fields, in PySCF (3 atoms): 101 s on 4 vCPUs (Intel Xeon).", "ωB97X-D3(BJ) single points of a neutral and its cation, with the neutral's Hartree–Fock orbitals and G0W0 levels, in PySCF (3 atoms): 11 s on 4 vCPUs (AMD EPYC)."]}